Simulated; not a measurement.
{"formula": "SrIrPdSi2", "space_group": "I-4m2", "property": "electric field gradients and quadrupole couplings", "method": {"name": "r²SCAN", "program": "our DFT code", "known_error": "These runs use's own PAW data, which differ from the ground state's."}, "notes": ["The gradients are for atoms at rest. Vzz is the tensor's principal value of largest size. A coupling is the size of eQVzz/h, for the isotope's tabulated quadrupole moment Q (Stone, IAEA, INDC(NDS)-0833, 2021).", "Spin–orbit coupling is left out, which can move the gradients at and beside Ir. In our tests it moved some heavy elements' by next to nothing, and Bi's in Bi₂Se₃ by over half."], "caution": "Some of these results are doubtful; see the notes after them.", "structure": {"cell": {"a": 4.183, "c": 10.357}, "sites": [["Sr", "2a", 0, 0, 0], ["Ir", "2c", 0, 0.5, 0.25], ["Pd", "2d", 0, 0.5, 0.75], ["Si", "4e", 0, 0, 0.3698]], "relaxed_in": "r²SCAN", "starting_structure": "a calculated one from the Open Quantum Materials Database"}, "values": {"sites": {"Sr": {"Vzz_1e21_V_per_m2": -3.49, "asymmetry": 0.0, "isotope": "87Sr", "quadrupole_coupling_size_MHz": 25.7, "highest_NQR_line_MHz": 4.29}, "Ir": {"Vzz_1e21_V_per_m2": -11.7, "asymmetry": 0.0, "Vzz_axis": "along c", "isotope": "191Ir", "quadrupole_coupling_size_MHz": 231, "highest_NQR_line_MHz": 115}, "Pd": {"Vzz_1e21_V_per_m2": 2.82, "asymmetry": 0.0, "isotope": "105Pd", "quadrupole_coupling_size_MHz": 45.1, "highest_NQR_line_MHz": 13.5}, "Si": {"Vzz_1e21_V_per_m2": -2.22, "asymmetry": 0.57}}}, "ground_state": {"method": "r²SCAN", "program": "our DFT code", "energy_above_hull_meV_per_atom": 52, "magnetic_order": "none"}, "notes_on_the_results": {"notes": ["By Löwdin's projections in our DFT code, Ir's d orbitals hold 8.11 electrons, and dxy + dx²−y² − (dxz + dyz)/2 − dz² is −0.16, with z along the axis of Vzz. These counts move charge from anions to cations, so they compare only between sites with like neighbours, and to about 0.03 electron. A positive imbalance makes Vzz more positive, but uneven p orbitals, which aren't counted, often outweigh it.", "The gradient at Pd is what is left of large parts that cancel. In our repeats of gradients over 0.3 × 10²¹ V/m² that passed our other checks, our DFT code's and VASP's sizes differed by over a quarter at 3 of 36 sites of Pd.", "The gradient at Ir is less sure than the known error says.", "At Sr, Pd and Si, a coarser mesh of k-points may change the gradient by up to a quarter, or by 0.04 × 10²¹ V/m² where it is small."]}, "run_times": {"this_property": ["Our DFT code, r²SCAN single point with electric field gradients (5 atoms, 4,608 k-points): 96 s on 4 vCPUs (Intel Xeon).", "Our DFT code, r²SCAN single point with electric field gradients on a coarser k-mesh as a check (5 atoms, 2,025 k-points): 13 s on 4 vCPUs (Intel Xeon).", "Our DFT code, r²SCAN single point (5 atoms, 972 k-points): 13 s on 4 vCPUs (AMD EPYC).", "Together these used 8.1 vCPU-minutes."]}}